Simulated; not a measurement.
{"formula": "La3Cu3Zn", "space_group": "Cmcm", "property": "optical response and colour of a metal", "method": {"name": "r²SCAN", "program": "dft", "known_error": "In our tests on 21 metals, its reflectance near 633 nm missed the measured one by 4 percentage points in the median, but by 19 to 28 in copper, TiN and AuAl₂, and in an earlier test by 38 in VN."}, "notes": ["The spectrum is that of independent particles, without local fields or spin–orbit coupling. The free electrons' damping isn't calculated, but taken as 0.1 eV. The transitions between bands are smeared by 0.1 eV, and their lifetimes, which would smooth peaks and dips, are left out.", "A reflectance is a flat surface's at normal incidence, and the colour is that of its mirror reflection in daylight. They and ε are means over polarisations. The film is free-standing and has that mean ε, and the sunlight is AM1.5G. The sphere is far smaller than the wavelength, and a value for a range is a mean over photon energy.", "r²SCAN puts the filled d bands of Cu too high, so any transitions from them begin too low, in a true metal by some tenths of an eV. r²SCAN misplaces the f levels of La, so the transitions from or to them are unreliable.", "The lowest plasmon is taken as the first energy at which ε₁ rises through zero with an ε₂ under 2, or under 5 if that zero is sharp. The strongest peak of energy loss can lie far higher. Over 8 eV ε₁ often grazes zero, so the plasmon can be many eV wide, and another zero could have counted. Its energy hasn't been tested against measurement."], "values": {"unscreened_plasma_energy_of_free_electrons_eV": 2.63, "least_unscreened_plasma_energy_over_polarisations_eV": 2.54, "polarisation_of_plasmon_and_onset": "none, as they are those of the mean ε", "lowest_plasmon_eV": 11.58, "interband_onset_eV": null, "reflectance_percent": {"450 nm": 57, "550 nm": 67, "633 nm": 67, "650 nm": 68}, "permittivity_at_633_nm": {"ε1": -12, "ε2": 18}, "interband_ε2": {"0.5 eV": 122, "0.75 eV": 76, "1 eV": 57, "1.25 eV": 41, "1.5 eV": 29, "2 eV": 17, "3 eV": 7.3, "5 eV": 5.9}, "plasmonic_quality_−ε1/ε2_at_633_nm": 0.67, "colour_CIELAB": {"L*": 85, "a*": -3, "b*": 8, "C*": 9}, "sunlight_absorbed_by_an_opaque_piece_percent": 32, "daylight_through_a_10_nm_film_percent": 28, "width_of_hyperbolic_range_eV": 0.0, "absorption_of_a_small_sphere_in_water_um2_per_um3": {"400 to 700 nm": 24, "700 to 1350 nm": 3.8}, "mean_interband_ε2_from_800_to_2500_nm": 60}, "structure": {"cell": {"a": 4.396, "b": 10.518, "c": 13.695}, "sites": [["La", "4c", 0, -0.0069, 0.25], ["La", "8f", 0, 0.2782, 0.1024], ["Cu", "4c", 0, 0.6888, 0.25], ["Cu", "8f", 0, 0.4353, 0.5852], ["Zn", "4a", 0, 0, 0]], "relaxed_in": "r²SCAN", "starting_structure": "a calculated one from the Alexandria database"}, "ground_state": {"method": "r²SCAN", "program": "dft", "energy_above_hull_meV_per_atom": 28, "magnetic_order": "none"}, "notes_on_the_results": {"notes": ["The free electrons' plasma energy is 2.63 eV (2.8 along a, 2.5 along b and 2.5 along c). The mean ε₁ first rises through zero at 0.25 eV, but with an ε₂ of 203 that is too damped to count as a plasmon. The lowest zero that is sharp, or has little loss, is the plasmon at 11.58 eV.", "Up to 8 eV, the mean ε₂ of the transitions between bands has a local peak of 8.7 at 3.7 eV. It is already over 1 at 0.3 eV, the lowest energy that is looked at, so no onset is given. A clear window, in which it stays under 1 just above the plasmon, is looked for only where the plasmon lies under 5 eV.", "At 633 nm, depending on the polarisation, it reflects 65% along a, 67% along b and 69% along c, a contrast of 4 points.", "The absorption of a small sphere of it in water has no strong, clear peak between 0.5 and 5 eV, but rises to 90 μm² per μm³ by 5 eV. The sphere's plasmon needs ε₁ near −3.5 and a small ε₂.", "From 3.32 eV to 3.79 eV, ε₁ is negative for one polarisation and positive for another, and that is the widest of several such stretches. But to count as hyperbolic it has to be larger in size than ε₂ in both, and no such range is 0.05 eV wide. Within that stretch it comes nearest at 3.60 eV, where ε is 0.95 + 8.4i along a, −3.3 + 9.7i along b and −2.7 + 7.7i along c."]}, "run_times": {"this_property": ["r²SCAN single point with independent-particle optics (14 atoms, 192 k-points, 265 bands, k·p interpolation between the k-points): 5.8 min on 4 vCPUs (AMD EPYC)."]}}